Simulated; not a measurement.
{"material": "amorphous Hf₀.₉Al₀.₁O₁.₉₅ on Si", "family": "amorphous insulators on silicon, germanium and other cubic channels", "design": {"channel": "Si", "host": "Hf", "guest": "Al", "share": 0.1, "nitrogen": 0}, "what": "one cell of amorphous Hf₀.₉Al₀.₁O₁.₉₅", "formula": "Al4Hf31O68", "method": "Quenched from the melt with the learned potential PET-MAD, which also gave the vibrations, and relaxed with its cell in r²SCAN (our DFT code). The gap with vibrations is from one snapshot, so its difference from the gap at rest is noisy. A gap is at Γ. It passes over one filled level for every 20 anions, and up to as many empty ones that are spread over fewer than ten atoms. The optical permittivity is from r²SCAN in VASP.", "check_against_measurements": {"summary": "This method failed its check, against internal photoemission from one group on 12 channels and photoemission from seven groups on silicon. Between channels, a change in the insulator's conduction edge over the channel's valence edge was 0.68 eV off (root mean square), where 0.5 was allowed and predicting no change gives 0.70. A change of insulator was 0.69 eV off for electrons, against 0.64, and 0.87 for holes, against 0.92. Without silica, both were about twice as far off as predicting no change. Against internal photoemission, the conduction edges of insulators other than silica lay 0.5 eV too low on silicon, on average, and 0.5 eV too high on germanium. Barriers for holes were 0.7 eV too high on average, and Al₂O₃'s and HfO₂'s on silicon 0.9 to 2.3 eV too high. Nine of the alloy channels weren't compared, SiGe among them. The channel's gap, which the barrier for electrons subtracts, is unchecked, as are the density, the permittivity and the bonds.", "properties": {}}, "caveats": ["By our own rule, a cell is partly crystallised if its cations' strongest Bragg peak is over half a perfect crystal's. Glassy ones have 0.15 to 0.4 of it, and some lie between.", "The hybrid's gaps of these glasses can miss those of real films by about 2 eV either way. Silica's is 9.9 eV against a measured 8.9 (Afanas'ev and Stesmans, 2000)."], "quench_ps": 14.1, "partly_crystallised": false, "density_g_cm3": 8.668, "optical_permittivity_zz": 4.145, "gap_ev": {"r2scan": 4.726, "hse06": 5.843, "dielectric_dependent_pbe0": 6.527, "dielectric_dependent_pbe0_with_vibrations": 6.24}, "cations": {"Al": {"anions_around": 4.25, "median_bond_angstrom": 1.767}, "Hf": {"anions_around": 6.677, "median_bond_angstrom": 2.115}}, "largest_force_left_ev_angstrom": 0.017, "structure_from_learned_potential": {"lattice_angstrom": [[10.928, 0.0, 0.0], [0.0, 10.928, 0.0], [0.0, 0.0, 10.928]], "sites_fractional": [["O", 0.4077, 0.9943, 0.2923], ["O", 0.3693, 0.5964, 0.6073], ["O", 0.7301, 0.4936, 0.0457], ["O", 0.8815, 0.1663, 0.9449], ["Hf", 0.9549, 0.809, 0.1066], ["Hf", 0.1866, 0.9717, 0.6955], ["O", 0.0409, 0.7306, 0.2602], ["Hf", 0.4456, 0.46, 0.1847], ["O", 0.3622, 0.6157, 0.3213], ["O", 0.8907, 0.154, 0.3052], ["Hf", 0.4645, 0.0534, 0.8112], ["O", 0.5642, 0.9049, 0.1602], ["Hf", 0.1129, 0.3863, 0.4628], ["O", 0.0151, 0.9722, 0.0177], ["O", 0.7241, 0.5822, 0.4988], ["Hf", 0.4475, 0.7562, 0.7202], ["Hf", 0.79, 0.731, 0.7997], ["Hf", 0.4471, 0.7846, 0.2577], ["O", 0.8782, 0.5313, 0.2638], ["Hf", 0.5594, 0.5254, 0.5722], ["O", 0.765, 0.9189, 0.8921], ["Hf", 0.9454, 0.8513, 0.574], ["O", 0.7671, 0.8636, 0.6569], ["Al", 0.9497, 0.4116, 0.1812], ["O", 0.6078, 0.1516, 0.7235], ["O", 0.3236, 0.1597, 0.0679], ["O", 0.8568, 0.0957, 0.6999], ["O", 0.6112, 0.7101, 0.3259], ["O", 0.1029, 0.6783, 0.0492], ["O", 0.6512, 0.7074, 0.9198], ["Hf", 0.2599, 0.6821, 0.49], ["O", 0.3057, 0.7647, 0.15], ["O", 0.4802, 0.1599, 0.4724], ["Hf", 0.7544, 0.0261, 0.3233], ["O", 0.9573, 0.4762, 0.5154], ["O", 0.1575, 0.5952, 0.7782], ["O", 0.8967, 0.6742, 0.6545], ["O", 0.8612, 0.5435, 0.8408], ["O", 0.0852, 0.1346, 0.7808], ["O", 0.2286, 0.393, 0.6107], ["Hf", 0.0323, 0.5938, 0.9059], ["Hf", 0.59, 0.2772, 0.3734], ["Hf", 0.8295, 0.4948, 0.6542], ["Al", 0.6808, 0.7509, 0.4688], ["O", 0.5315, 0.6216, 0.1212], ["O", 0.5148, 0.9549, 0.6527], ["O", 0.021, 0.2361, 0.5423], ["Hf", 0.2246, 0.2546, 0.2113], ["O", 0.4672, 0.4178, 0.0142], ["Hf", 0.2216, 0.1957, 0.9102], ["Hf", 0.7051, 0.5966, 0.2018], ["O", 0.3646, 0.2069, 0.7667], ["O", 0.842, 0.7728, 0.4254], ["O", 0.299, 0.0731, 0.5802], ["O", 0.6693, 0.3613, 0.8676], ["O", 0.282, 0.0119, 0.8486], ["O", 0.9105, 0.3458, 0.7549], ["O", 0.872, 0.998, 0.4747], ["Hf", 0.7035, 0.038, 0.6042], ["Hf", 0.5852, 0.5275, 0.9292], ["O", 0.7102, 0.163, 0.4647], ["O", 0.2394, 0.2576, 0.4106], ["O", 0.7885, 0.7426, 0.1262], ["Al", 0.6109, 0.3103, 0.7299], ["O", 0.5472, 0.0598, 0.9775], ["O", 0.6605, 0.5761, 0.7346], ["O", 0.9309, 0.753, 0.9193], ["O", 0.1482, 0.5577, 0.3874], ["Hf", 0.4298, 0.9839, 0.4807], ["Hf", 0.922, 0.0074, 0.8618], ["O", 0.4317, 0.2695, 0.241], ["O", 0.4714, 0.39, 0.4704], ["O", 0.3551, 0.8211, 0.4234], ["O", 0.5566, 0.7237, 0.5762], ["O", 0.2236, 0.372, 0.8825], ["O", 0.2572, 0.4476, 0.1715], ["Hf", 0.4775, 0.0923, 0.1535], ["O", 0.4844, 0.8657, 0.8661], ["O", 0.0805, 0.733, 0.5139], ["Hf", 0.3599, 0.2622, 0.5749], ["O", 0.8579, 0.2942, 0.1244], ["Hf", 0.0278, 0.1018, 0.4169], ["O", 0.0614, 0.3492, 0.2811], ["O", 0.6326, 0.929, 0.4456], ["O", 0.1058, 0.2276, 0.0581], ["O", 0.0913, 0.9712, 0.529], ["O", 0.8634, 0.9628, 0.1864], ["Hf", 0.9567, 0.6311, 0.4045], ["Hf", 0.9598, 0.1295, 0.1272], ["Hf", 0.1985, 0.6309, 0.2012], ["Hf", 0.6194, 0.8726, 0.9922], ["O", 0.6147, 0.4356, 0.2742], ["Al", 0.9683, 0.2127, 0.6936], ["O", 0.6342, 0.1434, 0.2396], ["O", 0.2882, 0.8189, 0.6566], ["O", 0.4736, 0.3958, 0.7012], ["O", 0.427, 0.6104, 0.8378], ["O", 0.6887, 0.3752, 0.6032], ["Hf", 0.3003, 0.4864, 0.7685], ["O", 0.9882, 0.4591, 0.0282], ["Hf", 0.8396, 0.361, 0.9456], ["O", 0.0218, 0.8963, 0.743], ["O", 0.1154, 0.1002, 0.255]]}, "structure_after_r2scan": {"lattice_angstrom": [[10.849, 0.315, -0.18], [0.315, 10.908, 0.337], [-0.18, 0.337, 10.916]], "sites_fractional": [["O", 0.4243, 0.9911, 0.3066], ["O", 0.3779, 0.5935, 0.6051], ["O", 0.7292, 0.495, 0.0406], ["O", 0.8804, 0.1704, 0.9468], ["Hf", 0.9167, 0.8211, 0.0921], ["Hf", 0.2041, 0.9608, 0.7184], ["O", 0.0184, 0.7141, 0.2221], ["Hf", 0.4439, 0.4351, 0.1484], ["O", 0.345, 0.6345, 0.3416], ["O", 0.9085, 0.1353, 0.3081], ["Hf", 0.4616, 0.0541, 0.8075], ["O", 0.5105, 0.8892, 0.1339], ["Hf", 0.1105, 0.3919, 0.4649], ["O", 0.011, 0.9693, 0.0185], ["O", 0.7199, 0.5971, 0.4897], ["Hf", 0.4854, 0.7424, 0.7302], ["Hf", 0.8181, 0.7365, 0.822], ["Hf", 0.4108, 0.8034, 0.2694], ["O", 0.8613, 0.5297, 0.2671], ["Hf", 0.5501, 0.5248, 0.5498], ["O", 0.7898, 0.9026, 0.9341], ["Hf", 0.9605, 0.8579, 0.5937], ["O", 0.804, 0.9042, 0.7066], ["Al", 0.9395, 0.4114, 0.1882], ["O", 0.5889, 0.1631, 0.7103], ["O", 0.3237, 0.1618, 0.0687], ["O", 0.8408, 0.1329, 0.706], ["O", 0.5893, 0.7124, 0.3084], ["O", 0.1905, 0.6118, 0.024], ["O", 0.6449, 0.7139, 0.8809], ["Hf", 0.2531, 0.689, 0.4956], ["O", 0.2676, 0.7883, 0.164], ["O", 0.485, 0.1408, 0.4781], ["Hf", 0.775, 0.0146, 0.3375], ["O", 0.9581, 0.495, 0.5205], ["O", 0.1627, 0.594, 0.7482], ["O", 0.8766, 0.6958, 0.6507], ["O", 0.8568, 0.5505, 0.8356], ["O", 0.0783, 0.1361, 0.7868], ["O", 0.2379, 0.3937, 0.6022], ["Hf", 0.0752, 0.5603, 0.907], ["Hf", 0.5804, 0.2585, 0.3646], ["Hf", 0.8272, 0.5101, 0.6513], ["Al", 0.6692, 0.7581, 0.4456], ["O", 0.5179, 0.5984, 0.0928], ["O", 0.5484, 0.9479, 0.6701], ["O", 0.0147, 0.247, 0.5421], ["Hf", 0.2259, 0.2472, 0.2167], ["O", 0.4669, 0.3956, 0.9818], ["Hf", 0.2137, 0.2021, 0.9113], ["Hf", 0.6824, 0.5881, 0.1961], ["O", 0.3514, 0.2309, 0.7812], ["O", 0.8266, 0.7961, 0.3969], ["O", 0.3344, 0.0649, 0.625], ["O", 0.6803, 0.3626, 0.8611], ["O", 0.2851, 0.0244, 0.8674], ["O", 0.9247, 0.3619, 0.7586], ["O", 0.8866, 0.004, 0.4978], ["Hf", 0.7037, 0.0482, 0.6082], ["Hf", 0.585, 0.5223, 0.9149], ["O", 0.7195, 0.1662, 0.4583], ["O", 0.2307, 0.2371, 0.4263], ["O", 0.7467, 0.7458, 0.1108], ["Al", 0.6232, 0.3142, 0.7249], ["O", 0.5593, 0.0547, 0.9709], ["O", 0.6229, 0.5806, 0.7149], ["O", 0.9628, 0.7232, 0.9415], ["O", 0.1352, 0.5637, 0.385], ["Hf", 0.4431, 0.9601, 0.5018], ["Hf", 0.9151, 0.0172, 0.8544], ["O", 0.4305, 0.253, 0.2367], ["O", 0.4746, 0.3762, 0.4661], ["O", 0.316, 0.8447, 0.4298], ["O", 0.5358, 0.7512, 0.5441], ["O", 0.1924, 0.3905, 0.8833], ["O", 0.2667, 0.4378, 0.1932], ["Hf", 0.4821, 0.0782, 0.1483], ["O", 0.4736, 0.868, 0.8671], ["O", 0.0667, 0.7443, 0.4973], ["Hf", 0.3729, 0.2554, 0.5818], ["O", 0.8601, 0.2914, 0.1289], ["Hf", 0.0539, 0.1119, 0.4261], ["O", 0.0603, 0.3453, 0.2875], ["O", 0.6437, 0.9335, 0.456], ["O", 0.1028, 0.229, 0.0617], ["O", 0.113, 0.9782, 0.5499], ["O", 0.8471, 0.9674, 0.1786], ["Hf", 0.9448, 0.6446, 0.3915], ["Hf", 0.9647, 0.1231, 0.1278], ["Hf", 0.1962, 0.6307, 0.2017], ["Hf", 0.6139, 0.8617, 0.9938], ["O", 0.6035, 0.4236, 0.2629], ["Al", 0.9655, 0.2274, 0.6924], ["O", 0.6368, 0.1208, 0.2396], ["O", 0.3128, 0.8193, 0.6692], ["O", 0.4786, 0.3931, 0.6904], ["O", 0.419, 0.6037, 0.8386], ["O", 0.6992, 0.3866, 0.6034], ["Hf", 0.3092, 0.4743, 0.7638], ["O", 0.9841, 0.4621, 0.0392], ["Hf", 0.8487, 0.3652, 0.9471], ["O", 0.0369, 0.8941, 0.7609], ["O", 0.1307, 0.0932, 0.261]]}, "run_times": ["r²SCAN and HSE06 on the channel's crystal in our DFT code (8 atoms): 26 s on 16 vCPUs (Intel Xeon).", "melt, quench and vibrations of the glass with PET-MAD, 6 runs (103 atoms): 2,058 to 2,235 s each on 4 vCPUs (AMD EPYC).", "r²SCAN relaxation of the glass in our DFT code, 6 runs (103 atoms): 117 to 565 s each on 16 vCPUs (AMD EPYC, Intel Xeon).", "levels of the glass in our DFT code, once with HSE06 and twice with dielectric-dependent PBE0, 6 runs (103 atoms): 446 to 1,844 s each on 16 vCPUs (AMD EPYC, Intel Xeon).", "melt and quench of the insulator on the channel with PET-MAD, 10 runs (216 atoms): 785 to 1,199 s each on 16 vCPUs (AMD EPYC, Intel Xeon).", "r²SCAN relaxation of the stack in our DFT code, 10 runs (216 atoms): 155 to 498 s each on 16 vCPUs (AMD EPYC, Intel Xeon)."]}